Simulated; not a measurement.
{"formula": "Na3PuTi2Te6", "space_group": "C2/m", "property": "electric field gradients and quadrupole couplings", "method": {"name": "r²SCAN+rVV10", "program": "dft", "known_error": "In our tests on 74 crystals, none a known magnet or with a U, 83 quadrupole couplings lay typically 10% from the measured ones, but small ones can be far off, and in four salts with nearly degenerate d orbitals Fe's Mössbauer splittings were mostly 1.6 to 3 times too large."}, "notes": ["The gradients are for atoms at rest. Vzz is the tensor's principal value of largest size. A coupling is the size of eQVzz/h, for the isotope's tabulated quadrupole moment Q (Stone, IAEA, INDC(NDS)-0833, 2021). A site's number counts its element's sites in the structure's order.", "Spin–orbit coupling is left out, which can move the gradients at and beside Pu and Te. In our tests it moved some heavy elements' by next to nothing, and Bi's in Bi₂Se₃ by over half.", "The gradients are those of the magnetic state, whose order, uneven filling of the orbitals or slight distortion can give a site a gradient or an asymmetry that the structure's symmetry forbids. Where it makes a site's atoms differ, the largest is given. An NQR line leaves out the hyperfine field of that order, which would split it.", "The remaining notes are on the crystal's structure and ground state.", "A partly filled 5f shell has several states in r²SCAN, and a calculation can end in one that is up to 0.1 eV per atom above the lowest, with another gap and another ranking of the magnetic orders. In our tests, r²SCAN's volumes for metals with moments on plutonium ran from 6% too small to 10% too large.", "The ground state's moments on plutonium are the spins alone, without the orbital moments that spin–orbit coupling brings. The real moments on plutonium, and their order, may be quite different, and in many such metals they vanish.", "DFT can miss strong correlation in the 5f bands of plutonium, so the real states at the Fermi level may be quite different.", "r²SCAN+rVV10 can give a metal moments that are too large, or that the real one lacks, and can choose the wrong order."], "caution": "Some of these results are doubtful; see the notes after them.", "values": {"sites": {"Na1": {"Vzz_1e21_V_per_m2": -0.51, "asymmetry": 0.16, "Vzz_axis": "towards a neighbouring Te", "isotope": "23Na", "quadrupole_coupling_size_MHz": 1.28, "highest_NQR_line_MHz": 0.644}, "Na2": {"Vzz_1e21_V_per_m2": 0.38, "asymmetry": 0.48, "Vzz_axis": "towards a neighbouring Te", "isotope": "23Na", "quadrupole_coupling_size_MHz": 0.964, "highest_NQR_line_MHz": 0.5}, "Pu": {"Vzz_1e21_V_per_m2": null}, "Ti": {"Vzz_1e21_V_per_m2": 5.57, "asymmetry": 0.14, "isotope": "49Ti", "quadrupole_coupling_size_MHz": 33.2, "highest_NQR_line_MHz": 7.11}, "Te1": {"Vzz_1e21_V_per_m2": -7.35, "asymmetry": 0.32}, "Te2": {"Vzz_1e21_V_per_m2": -9.39, "asymmetry": 0.36}}}, "structure": {"cell": {"a": 7.344, "b": 12.612, "c": 7.786, "beta": 107.99}, "sites": [["Na", "2a", 0, 0, 0], ["Na", "4g", 0, 0.3451, 0], ["Pu", "2d", 0, 0.5, 0.5], ["Ti", "4h", 0, 0.1714, 0.5], ["Te", "4i", 0.2125, 0, 0.7175], ["Te", "8j", 0.2406, 0.1776, 0.2746]], "relaxed_in": "r²SCAN+rVV10", "starting_structure": "a calculated one from the Alexandria database"}, "ground_state": {"method": "r²SCAN+rVV10", "program": "dft", "energy_above_hull_meV_per_atom": 18, "magnetic_order": "ferromagnetic", "kind_of_order_is_decided_in_this_method": false}, "notes_on_the_results": {"notes": ["In 10²¹ V/m², Vzz comes out as +10.9 (asymmetry 0.67) at Pu. That isn't given as a value, since the f shell may be partly filled, and this calculation can't be relied on for which of its orbitals are filled.", "At Ti, Te1 and Te2, a coarser mesh of k-points may change the gradient by up to a quarter, or by 0.04 × 10²¹ V/m² where it is small.", "The remaining notes are on the crystal's structure and ground state.", "The magnetic order is undecided, since the lowest states are too close to rank with confidence.", "The ground state's bands, in r²SCAN+rVV10, touch or overlap only slightly, and that functional can close a real gap.", "Spin–orbit coupling takes the ground state's density of states at the Fermi level from 0.05 to 0.35 per eV per atom."]}, "run_times": {"this_property": ["r²SCAN+rVV10 single point with electric field gradients, 2 runs (12 atoms, spin-polarised): 3.4 min (256 k-points) and 8.5 min (525 k-points) on 16 vCPUs (Intel Xeon)."]}}